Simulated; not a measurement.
{"material": "amorphous SiO₂/largely crystalline HfO₂ with an oxide layer of 50% Gd and 50% La", "family": "dipole layers between amorphous silica and largely crystalline hafnia", "design": {"dopant": "La", "codopant": "Gd", "share": 50}, "added_cations_1e14_per_cm2": {"Gd": 3.63, "La": 3.63}, "method": "Learned potentials made this structure. NEP89 quenched the two films, and PET-MAD relaxed them, and then, with every mass set to 25 u, melted the middle of the stack at 5000 K, held it at 3200 K for 4.5 ps, cooled it to 1400 K in 9 ps and then to 100 K, and relaxed it. r²SCAN in VASP at 420 eV (PAW, Γ point, dipole correction) then relaxed it for up to 12 steps, towards 0.12 eV/Å. Atoms tagged 0 stayed where the potentials put them, and those tagged 2 moved as one body. A threshold shift is the vacuum step of a blank, which is the same stack with a layer of HfO₂, less this stack's. The learned potential is poor for open 4f shells, so it melted Y in place of Gd, and only the DFT relaxation tells the two apart. There Gd is trivalent, with its 4f electrons held in the core, so their levels are left out of the gap. Our DFT code has no PAW file of Eu, Gd or Yb with 4f in the core, so VASP calculated these cells. The undoped ones are our DFT code's.", "check_against_measurements": "This method missed its check: for six elements, differences between mean shifts were 0.32 V off, where 0.25 was allowed and predicting no change gives 0.44. That supports a large change's direction, and not its size. The other quantities are unchecked. Measured with Gd alone, in other stacks: about −0.35 V from a cap of unknown dose, though +0.11 V without the gate's silicon overlayer (Caraveo-Frescas et al., Applied Physics Letters, 2012).", "limits": "There is no silicon channel, gate metal or fixed charge, and the layer was put at the interface by hand. The potentials have no explicit long-range electrostatics. PET-MAD's energies favour large dipoles more than r²SCAN's do, so it probably exaggerates differences between layers. The slab's free faces can set its gap. The melt's height is fixed by an assumed volume for each oxide, which the added thickness mostly repeats.", "note": "This is one small glass. Its step scatters from glass to glass by 0.6 to 1.2 V, depending on the layer, so only the mean of many is a prediction. A state's shares are of its weight inside VASP's PAW spheres, and another division would give other shares.", "zero_of_the_shifts": "The blank only adds HfO₂ to HfO₂, which should shift nothing, yet its vacuum step lies 0.26 ± 0.05 V from that of the stack with no layer, for an unknown cause. So the zero of these shifts is unsure by about that much, and those from the blank were mostly more negative than the measured ones.", "threshold_shift_of_all_cells_V": {"mean": -0.617, "standard_error": 0.077, "cells": 128, "mean_from_the_stack_with_no_layer": -0.352}, "r2SCAN": {"vacuum_step_hafnia_less_silica_eV": -0.413, "slab_gap_eV": 3.878, "highest_filled_state_shares": {"Si": 0.0, "O": 0.94, "Hf": 0.06, "Gd": 0.0, "La": 0.0}, "lowest_empty_state_shares": {"Si": 0.16, "O": 0.35, "Hf": 0.02, "Gd": 0.42, "La": 0.05}, "threshold_shift_V": -1.428, "largest_force_left_eV_per_angstrom": 0.381, "dopants": {"Gd": {"effective_coordination_number": 5.34, "oxygen_bond_angstrom": 2.305, "share_of_its_oxygens_on_Si": 0.47, "share_of_its_oxygens_on_Hf": 0.42}, "La": {"effective_coordination_number": 5.34, "oxygen_bond_angstrom": 2.414, "share_of_its_oxygens_on_Si": 0.67, "share_of_its_oxygens_on_Hf": 0.33}}, "Si_O_Si_bridges": 38, "oxygens_on_one_Si": 20, "O_O_bonds": 0}, "structure_from_the_learned_potentials": {"cell_angstrom": [10.5, 10.5, 29.0], "elements": "Si O O O O Si Si O O O Si O Si O O Si Si O Si Si O O O O O O O Si O O Si O O O O O O O Si O Si Si O O Si O Si O O O O Si O O O O Si O O O Si O O Si O O Si O O Si Si Si O O O O Hf O O Hf Hf O O O O O Hf O O O O O Hf O O O Hf O O O O O O Hf O O Hf Hf Hf O O O O O Hf O O Hf Hf Hf O O Hf O O Hf O O O O Hf Hf O O Hf O Hf O Hf Hf O Hf Hf O O Gd O O Gd O La Gd Gd O O O La La O O O O La O", "tags": "11111010010010001101010101001101001111001001101010010010000111100101101111211121121112111212112221221111212212122111111222222121212211222212222211111111111111111111", "positions_angstrom": [[9.711, 7.64, 17.108], [6.984, 8.926, 12.246], [1.458, 10.367, 9.516], [9.246, 9.885, 11.799], [10.241, 3.727, 11.684], [1.683, 9.349, 5.725], [9.262, 6.802, 9.472], [3.358, 4.165, 8.32], [4.925, 0.256, 5.482], [8.246, 7.847, 10.188], [9.61, 0.079, 5.909], [5.833, 0.377, 7.949], [5.029, 2.73, 10.593], [0.012, 7.313, 8.601], [5.95, 8.423, 5.153], [5.747, 9.278, 8.219], [7.805, 1.427, 9.607], [3.292, 0.154, 11.742], [7.364, 8.308, 5.997], [5.031, 9.361, 15.335], [2.105, 6.207, 7.568], [8.25, 4.009, 13.678], [8.967, 1.576, 5.731], [9.548, 6.577, 15.93], [4.511, 8.769, 7.274], [5.522, 8.614, 9.64], [7.072, 8.589, 7.58], [4.584, 9.181, 5.68], [9.129, 1.683, 10.493], [4.772, 2.465, 12.186], [1.116, 0.447, 8.03], [5.434, 4.323, 10.525], [8.209, 4.13, 6.421], [3.106, 8.949, 5.002], [9.355, 1.748, 13.108], [7.049, 4.496, 16.6], [6.444, 2.032, 10.179], [5.002, 8.348, 13.96], [8.014, 2.541, 6.653], [8.266, 6.064, 8.322], [9.387, 0.127, 16.668], [0.682, 6.831, 7.196], [0.907, 7.991, 6.118], [7.862, 0.092, 16.204], [6.268, 7.715, 13.067], [1.533, 2.036, 8.015], [9.764, 0.95, 11.777], [8.243, 2.182, 8.225], [1.41, 4.889, 9.75], [2.145, 10.183, 7.037], [6.48, 2.259, 6.245], [1.859, 10.251, 11.119], [10.131, 0.107, 7.466], [10.202, 5.732, 6.54], [3.803, 9.096, 16.39], [7.892, 6.78, 5.828], [8.597, 5.654, 6.772], [3.987, 2.076, 7.055], [8.492, 9.428, 5.589], [9.801, 5.968, 10.718], [0.579, 5.007, 11.148], [3.623, 6.436, 9.754], [0.862, 0.866, 11.807], [5.31, 1.259, 6.686], [0.48, 10.253, 5.031], [3.79, 2.152, 9.676], [3.064, 2.584, 8.253], [1.508, 8.794, 11.738], [7.621, 10.303, 9.811], [2.675, 5.5, 8.888], [7.964, 9.244, 10.999], [9.65, 3.373, 13.167], [7.344, 2.753, 20.143], [5.019, 0.333, 14.677], [1.97, 9.377, 22.185], [10.388, 1.132, 15.993], [7.125, 9.671, 17.9], [2.463, 2.756, 18.502], [8.969, 9.377, 22.183], [3.865, 9.618, 18.346], [1.664, 6.98, 19.892], [3.721, 9.051, 23.997], [1.906, 5.386, 18.65], [0.286, 2.677, 19.956], [9.031, 5.338, 18.42], [1.966, 1.404, 21.983], [0.25, 4.168, 18.636], [0.119, 5.452, 20.386], [3.349, 8.011, 19.471], [5.47, 4.125, 22.183], [2.173, 0.189, 18.111], [8.97, 4.129, 22.186], [5.295, 6.851, 19.916], [4.262, 5.454, 13.92], [3.719, 1.358, 23.937], [0.219, 6.61, 23.948], [3.721, 10.49, 22.467], [9.081, 0.13, 18.29], [7.22, 6.609, 23.943], [1.971, 4.128, 22.182], [0.706, 3.856, 16.713], [7.26, 0.178, 20.162], [3.787, 0.434, 20.246], [5.685, 1.514, 19.878], [0.222, 3.799, 23.996], [5.748, 8.516, 18.945], [5.469, 7.904, 23.573], [0.219, 10.492, 22.468], [7.23, 4.232, 18.631], [7.218, 3.799, 23.998], [5.272, 3.175, 18.839], [0.219, 9.052, 23.996], [8.967, 1.405, 21.986], [8.891, 2.924, 18.18], [3.663, 4.426, 18.427], [2.205, 0.199, 14.537], [1.958, 7.26, 14.315], [9.033, 1.537, 19.797], [9.176, 6.877, 19.86], [8.969, 7.905, 23.574], [8.971, 6.656, 21.989], [3.721, 6.608, 23.945], [5.469, 2.653, 23.573], [5.467, 1.404, 21.987], [0.219, 1.358, 23.94], [1.838, 1.271, 19.83], [7.218, 9.05, 23.998], [0.126, 8.029, 20.547], [5.467, 6.652, 21.99], [10.056, 9.097, 16.381], [8.97, 2.653, 23.572], [1.969, 7.906, 23.577], [7.189, 5.824, 20.239], [8.375, 7.948, 18.11], [0.22, 5.244, 22.474], [5.471, 9.375, 22.181], [3.721, 5.242, 22.472], [7.22, 1.358, 23.944], [3.634, 1.18, 13.516], [7.22, 5.241, 22.471], [1.968, 6.656, 21.992], [1.97, 2.654, 23.569], [7.221, 10.492, 22.47], [3.72, 3.8, 23.997], [0.205, 0.265, 20.387], [2.207, 4.903, 14.751], [0.311, 7.294, 18.229], [3.62, 4.921, 16.533], [9.155, 4.443, 15.871], [6.988, 6.652, 14.0], [3.148, 7.186, 12.327], [1.855, 1.813, 16.309], [5.762, 6.473, 9.757], [1.604, 5.474, 12.28], [5.472, 0.432, 18.12], [6.237, 8.706, 16.221], [5.541, 6.228, 15.995], [6.024, 4.487, 12.96], [2.977, 2.739, 14.592], [3.788, 5.492, 20.349], [5.629, 6.781, 11.861], [0.202, 3.87, 14.261], [0.754, 9.066, 14.175], [5.452, 5.704, 18.32]]}, "structure_after_r2SCAN": {"cell_angstrom": [10.5, 10.5, 29.0], "elements": "Si O O O O Si Si O O O Si O Si O O Si Si O Si Si O O O O O O O Si O O Si O O O O O O O Si O Si Si O O Si O Si O O O O Si O O O O Si O O O Si O O Si O O Si O O Si Si Si O O O O Hf O O Hf Hf O O O O O Hf O O O O O Hf O O O Hf O O O O O O Hf O O Hf Hf Hf O O O O O Hf O O Hf Hf Hf O O Hf O O Hf O O O O Hf Hf O O Hf O Hf O Hf Hf O Hf Hf O O Gd O O Gd O La Gd Gd O O O La La O O O O La O", "tags": "11111010010010001101010101001101001111001001101010010010000111100101101111211121121112111212112221221111212212122111111222222121212211222212222211111111111111111111", "positions_angstrom": [[9.648, 8.33, 16.926], [7.092, 8.964, 12.255], [1.416, 10.349, 9.496], [9.277, 10.038, 11.808], [10.342, 3.736, 11.641], [1.683, 9.349, 5.725], [9.254, 6.831, 9.464], [3.358, 4.165, 8.32], [4.925, 0.256, 5.482], [8.316, 7.934, 10.175], [9.61, 0.079, 5.909], [5.833, 0.377, 7.949], [4.988, 2.754, 10.578], [0.012, 7.313, 8.601], [5.95, 8.423, 5.153], [5.747, 9.278, 8.219], [7.772, 1.479, 9.614], [3.22, 0.081, 11.719], [7.364, 8.308, 5.997], [4.947, 9.638, 15.175], [2.105, 6.207, 7.568], [8.087, 4.217, 13.346], [8.967, 1.576, 5.731], [9.544, 7.423, 15.587], [4.511, 8.769, 7.274], [5.529, 8.634, 9.649], [7.072, 8.589, 7.58], [4.584, 9.181, 5.68], [9.046, 1.816, 10.533], [4.661, 2.488, 12.147], [1.116, 0.447, 8.03], [5.384, 4.345, 10.544], [8.209, 4.13, 6.421], [3.106, 8.949, 5.002], [9.365, 1.909, 13.124], [6.821, 4.936, 16.376], [6.382, 2.052, 10.135], [5.016, 8.536, 13.849], [8.014, 2.541, 6.653], [8.266, 6.064, 8.322], [9.142, 0.78, 16.48], [0.682, 6.831, 7.196], [0.907, 7.991, 6.118], [7.645, 0.575, 15.967], [6.307, 7.791, 13.055], [1.533, 2.036, 8.015], [9.764, 1.118, 11.785], [8.243, 2.182, 8.225], [1.4, 4.906, 9.727], [2.145, 10.183, 7.037], [6.48, 2.259, 6.245], [1.761, 10.289, 11.095], [10.131, 0.107, 7.466], [10.202, 5.732, 6.54], [3.746, 9.304, 16.252], [7.892, 6.78, 5.828], [8.597, 5.654, 6.772], [3.987, 2.076, 7.055], [8.492, 9.428, 5.589], [9.748, 5.955, 10.693], [0.58, 5.072, 11.118], [3.618, 6.453, 9.751], [0.868, 1.03, 11.713], [5.31, 1.259, 6.686], [0.48, 10.253, 5.031], [3.756, 2.149, 9.676], [3.064, 2.584, 8.253], [1.314, 8.861, 11.705], [7.649, 10.353, 9.804], [2.675, 5.5, 8.888], [8.037, 9.325, 10.997], [9.537, 3.551, 13.075], [7.091, 3.241, 19.944], [4.788, 0.58, 14.495], [1.735, 9.884, 21.943], [10.071, 1.934, 15.975], [6.939, 10.167, 17.704], [2.296, 3.15, 18.277], [8.734, 9.884, 21.941], [3.693, 10.044, 18.174], [1.432, 7.464, 19.649], [3.486, 9.557, 23.756], [1.705, 5.8, 18.544], [0.102, 3.152, 19.65], [8.79, 5.932, 18.059], [1.731, 1.911, 21.741], [-0.036, 4.706, 18.375], [-0.165, 5.957, 20.13], [3.181, 8.454, 19.309], [5.234, 4.632, 21.941], [2.009, 0.581, 17.901], [8.735, 4.635, 21.945], [5.057, 7.321, 19.701], [4.124, 5.756, 13.81], [3.484, 1.864, 23.696], [-0.016, 7.117, 23.706], [3.486, 10.996, 22.225], [8.761, 0.75, 18.091], [6.985, 7.115, 23.701], [1.736, 4.635, 21.94], [0.482, 4.559, 16.497], [7.018, 0.672, 19.976], [3.572, 0.892, 20.027], [5.468, 1.98, 19.659], [-0.013, 4.306, 23.755], [5.595, 8.966, 18.741], [5.234, 8.411, 23.331], [-0.016, 10.998, 22.226], [6.999, 4.704, 18.411], [6.983, 4.306, 23.757], [5.088, 3.622, 18.594], [-0.016, 9.559, 23.754], [8.732, 1.912, 21.745], [8.655, 3.496, 18.07], [3.434, 4.824, 18.289], [1.909, 0.428, 14.472], [1.965, 7.518, 14.226], [8.814, 2.086, 19.615], [8.924, 7.36, 19.636], [8.734, 8.412, 23.332], [8.736, 7.163, 21.747], [3.486, 7.115, 23.703], [5.234, 3.16, 23.331], [5.232, 1.91, 21.745], [-0.016, 1.865, 23.698], [1.612, 1.72, 19.598], [6.983, 9.557, 23.756], [-0.128, 8.514, 20.26], [5.232, 7.158, 21.748], [9.989, 9.831, 16.288], [8.735, 3.16, 23.331], [1.734, 8.412, 23.335], [6.982, 6.286, 20.01], [8.311, 8.547, 17.912], [-0.015, 5.75, 22.232], [5.236, 9.882, 21.939], [3.486, 5.749, 22.23], [6.985, 1.864, 23.702], [3.333, 1.336, 13.395], [6.985, 5.747, 22.23], [1.733, 7.163, 21.75], [1.735, 3.16, 23.327], [6.986, 10.998, 22.228], [3.484, 4.306, 23.755], [-0.032, 0.759, 20.155], [1.985, 5.218, 14.636], [0.288, 7.816, 17.92], [3.411, 5.224, 16.391], [8.888, 5.257, 15.548], [6.979, 6.769, 14.08], [3.151, 7.42, 12.235], [1.664, 2.165, 16.132], [5.793, 6.462, 9.749], [1.566, 5.683, 12.21], [5.256, 0.872, 17.904], [6.195, 9.097, 16.053], [5.214, 6.631, 15.874], [5.777, 4.482, 13.052], [2.787, 2.995, 14.354], [3.607, 5.926, 20.157], [5.691, 6.838, 11.86], [-0.046, 4.273, 14.153], [0.514, 9.114, 14.105], [5.21, 6.148, 18.139]]}, "run_times": ["melt and quench of 2 cells with the learned potential PET-MAD, 64 runs (164 atoms): 2,233 to 5,214 s each on 4 vCPUs (AMD EPYC, Intel Xeon).", "r²SCAN relaxation in VASP, 128 runs (164 atoms): 1,324 to 6,794 s each on 16 vCPUs (AMD EPYC, Intel Xeon).", "HSE06 single point in VASP, 4 runs (164 atoms): 1,535 to 2,508 s each on 16 vCPUs (AMD EPYC)."]}